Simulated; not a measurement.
{"formula": "Eu2(CN2)Cl2", "space_group": "C2/m", "property": "electric field gradients and quadrupole couplings", "method": {"name": "r²SCAN", "program": "dft", "known_error": "In our tests on 74 crystals, none a known magnet or with a U, 83 quadrupole couplings lay typically 10% from the measured ones, but small ones can be far off, and in four salts with nearly degenerate d orbitals Fe's Mössbauer splittings were mostly 1.6 to 3 times too large."}, "notes": ["The gradients are for atoms at rest. Vzz is the tensor's principal value of largest size. A coupling is the size of eQVzz/h, for the isotope's tabulated quadrupole moment Q (Stone, IAEA, INDC(NDS)-0833, 2021).", "Spin–orbit coupling is left out, which can move the gradients at and beside Eu. In our tests it moved some heavy elements' by next to nothing, and Bi's in Bi₂Se₃ by over half.", "We haven't compared a gradient at Eu with measurement, so the known error doesn't cover it.", "The gradients are those of the magnetic state, whose order, uneven filling of the orbitals or slight distortion can give a site a gradient or an asymmetry that the structure's symmetry forbids. Where it makes a site's atoms differ, the largest is given. An NQR line leaves out the hyperfine field of that order, which would split it.", "The remaining notes are on the crystal's structure and ground state.", "r²SCAN can make the volume of a compound of divalent Eu 5% too small.", "r²SCAN puts europium's filled 4f states too high, so the real gap may be much wider than r²SCAN's.", "r²SCAN can choose the wrong magnetic order, or give one to a crystal that really has none."], "values": {"sites": {"Eu": {"Vzz_1e21_V_per_m2": 4.84, "asymmetry": 0.41, "isotope": "151Eu", "quadrupole_coupling_size_MHz": 106, "highest_NQR_line_MHz": 30.8}, "C": {"Vzz_1e21_V_per_m2": -4.12, "asymmetry": 0.04}, "N": {"Vzz_1e21_V_per_m2": 1.34, "asymmetry": 0.02, "isotope": "14N", "quadrupole_coupling_size_MHz": 0.664, "highest_NQR_line_MHz": 0.502}, "Cl": {"Vzz_1e21_V_per_m2": 1.02, "asymmetry": 0.16, "Vzz_axis": "along a", "isotope": "35Cl", "quadrupole_coupling_size_MHz": 2.02, "highest_NQR_line_MHz": 1.01}}}, "structure": {"cell": {"a": 9.626, "b": 4.192, "c": 7.188, "beta": 98.31}, "sites": [["Eu", "4i", 0.3185, 0, 0.23], ["C", "2a", 0, 0, 0], ["N", "4i", 0.1158, 0, 0.9466], ["Cl", "4i", 0.3714, 0, 0.6501]], "relaxed_in": "r²SCAN", "starting_structure": "a measured one from the Crystallography Open Database"}, "ground_state": {"method": "r²SCAN", "program": "dft", "energy_above_hull_meV_per_atom": 0, "magnetic_order": "ferromagnetic"}, "notes_on_the_results": {"notes": ["By Löwdin's projections, Cl's p orbital along the axis of Vzz holds 1.80 electrons, and the two across it 1.83 each on average. These counts move charge from anions to cations, so they compare only between sites with like neighbours, and to about 0.03 electron. In our tests an imbalance of under 0.2 electron followed the gradient poorly."]}, "run_times": {"this_property": ["r²SCAN single point with electric field gradients (7 atoms, 320 k-points, spin-polarised): 17 s on 16 vCPUs (AMD EPYC).", "r²SCAN single point (7 atoms, 320 k-points, spin-polarised): 23 s on 16 vCPUs (AMD EPYC).", "Together these used 11 vCPU-minutes."]}}